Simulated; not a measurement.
{"material": "PtGe₂ on AlGaAs₂(110)", "family": "semiconductors under one contact", "design": {"semiconductor": "AlGaAs2", "face": "(110)", "contact": "PtGe2"}, "name": "PtGe₂ on AlGaAs₂(110)", "semiconductor": "AlGaAs2", "semiconductor_face": "(110)", "contact": "PtGe2", "contact_structure": "CaCl₂ type", "contact_space_group": "Pnnm", "spin": "none, so any magnetic order is left out", "terminating_element": null, "segregated_element": null, "method": "Periodic cells of alternating semiconductor and contact, each with two interfaces and its own orientation of the contact, which takes the strain. The learned potential PET-MAD chose each cell's endings and arrangement. Our DFT code then relaxed all but the semiconductor's middle in r²SCAN (PAW, 480 eV). A barrier joins r²SCAN's Fermi level to the bulk's HSE06 band edges through the electrostatic potential in that middle, with spin–orbit coupling in the valence edge. It and the interface energy are means of the cell's two interfaces. The interface energy is against the bulk semiconductor and the strained contact, whose strain energy is the learned potential's, at the chemical potentials given, which are in the middle of any range that is left free, and against the pure element for any added atoms. That with no reservoir has each cell at the potentials that favour it least, of those that the two crystals allow with the difference between the two mixed elements held as given. A relaxation has settled once its forces are under 0.12 eV/Å and the next step promises under 0.03 eV, or once they are under 0.35 eV/Å and two steps have gained under 0.03 eV.", "check_against_measurements": {"summary": "The calculated electron barriers were compared with 84 published values, for cleanly laid metals and a few silicides on 16 semiconductors, and their difference between two semiconductors under one contact was 0.42 eV off (root mean square), or 0.38 eV without two partly finished cases. Diamond, SiC, GaN and ZnO were then set aside, as their barriers had been 0.6 to 1.2 eV off in separate checks of changing the contact, and on the other eleven it was 0.30 eV off, against 0.58 eV for predicting none, with barriers that were 0.16 eV too low on average, and nearly 0.4 eV on ZnS, ZnTe and CdTe. The difference between two contacts on one III–V crystal was worse than predicting none, and so was that between two nitrides or other such compounds on Si or Ge. On Ge, counting a later comparison, six of the seven contacts that were calculated under 0.35 eV measure 0.49 to 0.60. The ordered alloys, InAs, GaSb, AlSb, AlP, BP, BAs, BeTe, CdSe, the polar faces of CdS, compound contacts on any of these but Si and Ge, hole barriers, interface energies and the effect of changing the face are unchecked.", "properties": {"electron barrier": {"bar": "missed, with an error in a change of 0.42 eV, against a bar of 0.40 and 1.50 for predicting no change, once two partly finished cases are counted", "least_change_taken_as_resolved": "0.45 eV"}}, "failed": {"a barrier's change between two contacts on one III–V crystal": "an error in a change of 0.22 eV, against a bar of 0.40 and 0.17 for predicting no change", "a barrier's change between two nitrides or other such compounds on Si or Ge": "an error in a change of 0.36 eV, against a bar of 0.40 and 0.26 for predicting no change"}}, "notes": ["arsenic's chemical potential is against its layers as r²SCAN relaxed them, which lie much further apart than in grey arsenic", "every interface is clean and at 0 K; the search lets the outer 3 to 4 Å of each crystal mix, which for a reactive metal can take up most or all of the contact, as that may be only 11 Å thick", "the search is short and can miss the lowest arrangement, and the barriers have no image lowering or band bending", "the k-mesh is shifted to leave out the zone's centre, so states at a band's very edge aren't sampled; a negative barrier means that the Fermi level lies in the band, and its size is rough", "VASP supplied the band edges' small steps from the k-mesh to the true extrema, and the spin–orbit shift", "the two mixed elements' chemical potentials differ as the energies of formation of AlAs and GaAs do, or as nearly as the contact allows", "AlGaAs₂ is an ordered crystal, which stands for the alloy with equal parts", "a parent compound's calculated gap is 0.2 to 0.4 eV too narrow, so this crystal's is probably narrower than the real alloy's"], "electron_barrier_eV": 1.27, "hole_barrier_eV": 0.47, "hse06_band_gap_eV": 1.74, "interface_energy_J_per_m2": 0.71, "interface_energy_with_no_reservoir_J_per_m2": 0.75, "values_are": "means over the cells", "cells_without_a_result": 0, "barrier_standard_error_eV": 0.1, "barrier_standard_error_is": "from the 0.14 eV by which such a contact's cells usually scatter", "chemical_potentials_against_the_elements_eV": {"Al": -0.79, "Ga": -0.45, "As": -0.45, "Pt": -0.49, "Ge": -0.24}, "cells": [{"contact_face": "(010)", "contact_strains_percent": [1.5, -1.6], "area_angstrom2": 68.3, "formula": "Al21As39Ga19Ge31Pt16", "electron_barrier_eV": 1.35, "hole_barrier_eV": 0.39, "interface_energy_J_per_m2": 0.75, "k_mesh": [6, 2, 1], "largest_force_eV_per_angstrom": 0.055, "relaxation_settled": true, "thickest_mixed_layer_angstrom": 0.0, "contact_atoms": 47, "contact_atoms_over_3.6_angstrom_from_the_semiconductors": 25, "structure_from_the_learned_potential": {"lattice_angstrom": [[0.0, 5.667, 0.0], [-12.044, 0.0, 0.0], [3.079, -2.791, 38.613]], "species": ["Ge", "Ge", "Ge", "Ge", "Ge", "Ge", "Ge", "Ge", "Pt", "Pt", "Pt", "Pt", "Ge", "Ge", "Ge", "Ge", "Al", "Al", "Al", "As", "As", "As", "As", "As", "As", "Ga", "Ga", "Ga", "Al", "Al", "Al", "As", "As", "As", "Ga", "As", "Ga", "As", "Ga", "As", "Al", "Al", "Al", "As", "As", "As", "Ga", "As", "Ga", "As", "Ga", "As", "Al", "Al", "Al", "As", "As", "As", "Ga", "As", "Ga", "As", "Ga", "As", "Al", "Al", "Al", "As", "As", "As", "Ga", "As", "Ga", "As", "Ga", "As", "As", "As", "As", "Al", "Al", "Al", "Ga", "Ga", "Ga", "As", "As", "As", "As", "As", "As", "Al", "Al", "Al", "Ga", "Ge", "Ge", "Ge", "Pt", "Pt", "Pt", "Pt", "Ge", "Ge", "Ge", "Ge", "Ge", "Ge", "Ge", "Ge", "Pt", "Pt", "Pt", "Pt", "Ge", "Ge", "Ge", "Ge", "Ge", "Ge", "Ge", "Ge", "Pt", "Pt", "Pt", "Pt"], "cartesian_positions_angstrom": [[-12.075, 0.693, -17.148], [-3.062, 0.705, -16.959], [-9.018, 0.665, -16.876], [-6.008, 0.663, -16.837], [-1.542, 3.477, -15.586], [-10.599, 3.456, -15.539], [-4.48, 3.467, -15.394], [-7.559, 3.389, -15.299], [-12.133, 1.624, -14.824], [-2.857, 1.623, -14.531], [-9.314, 1.612, -14.5], [-5.894, 1.633, -14.447], [-10.745, 5.36, -13.992], [-1.408, 5.341, -13.993], [-7.606, 5.523, -13.914], [-4.406, 5.424, -13.852], [-9.86, 2.673, -12.296], [-2.179, 2.648, -12.319], [-6.014, 2.676, -12.175], [-0.005, 4.143, -12.048], [-7.953, 4.21, -11.861], [-4.068, 4.173, -11.799], [-10.037, 1.425, -10.122], [-1.994, 1.427, -10.127], [-6.022, 1.417, -10.036], [-12.041, 5.656, -10.068], [-8.02, 5.673, -9.944], [-4.014, 5.694, -9.925], [-10.052, 2.809, -8.068], [-1.988, 2.813, -8.069], [-6.023, 2.833, -8.038], [-12.042, 4.246, -8.042], [-8.046, 4.218, -7.986], [-3.997, 4.22, -7.983], [-8.029, 0.0, -6.022], [-10.037, 1.422, -6.022], [-4.015, 0.0, -6.022], [-6.022, 1.422, -6.022], [0.0, 0.0, -6.022], [-2.007, 1.422, -6.022], [-10.037, 2.833, -4.015], [-6.022, 2.833, -4.015], [-2.007, 2.833, -4.015], [-8.029, 4.245, -4.015], [-4.015, 4.245, -4.015], [0.0, 4.245, -4.015], [-8.029, 0.0, -2.007], [-10.037, 1.422, -2.007], [-4.015, 0.0, -2.007], [-6.022, 1.422, -2.007], [0.0, 0.0, -2.007], [-2.007, 1.422, -2.007], [-10.037, 2.833, 0.0], [-6.022, 2.833, 0.0], [-2.007, 2.833, 0.0], [-8.029, 4.245, 0.0], [-4.015, 4.245, 0.0], [0.0, 4.245, 0.0], [-8.029, 0.0, 2.007], [-10.037, 1.422, 2.007], [-4.015, 0.0, 2.007], [-6.022, 1.422, 2.007], [0.0, 0.0, 2.007], [-2.007, 1.422, 2.007], [-10.037, 2.833, 4.015], [-6.022, 2.833, 4.015], [-2.007, 2.833, 4.015], [-8.029, 4.245, 4.015], [-4.015, 4.245, 4.015], [0.0, 4.245, 4.015], [-8.029, 0.0, 6.022], [-10.037, 1.422, 6.022], [-4.015, 0.0, 6.022], [-6.022, 1.422, 6.022], [0.0, 0.0, 6.022], [-2.007, 1.422, 6.022], [-0.009, 4.212, 7.978], [-8.017, 4.235, 8.007], [-4.03, 4.239, 8.02], [-10.031, 2.828, 8.044], [-2.026, 2.821, 8.052], [-6.022, 2.808, 8.082], [-12.05, 5.668, 9.93], [-8.028, 5.688, 9.982], [-4.023, 5.674, 10.015], [-10.047, 1.412, 10.05], [-2.01, 1.414, 10.074], [-6.021, 1.447, 10.171], [-12.049, 4.225, 11.858], [-8.07, 4.142, 11.876], [-4.007, 4.142, 11.949], [-10.112, 2.689, 12.18], [-1.93, 2.681, 12.22], [-6.068, 2.648, 12.432], [-5.924, 5.388, 13.922], [-8.749, 5.433, 13.852], [-3.168, 5.412, 13.916], [-11.992, 5.572, 13.918], [-1.704, 1.64, 14.473], [-10.231, 1.643, 14.438], [-7.324, 1.69, 14.576], [-4.555, 1.702, 14.653], [-11.985, 3.393, 15.267], [-8.912, 3.515, 15.406], [-2.991, 3.516, 15.49], [-5.955, 3.548, 15.517], [-10.486, 0.684, 16.815], [-1.457, 0.709, 16.869], [-7.474, 0.733, 16.947], [-4.426, 0.76, 17.031], [-8.982, 4.496, 17.69], [-12.006, 4.463, 17.625], [-2.937, 4.492, 17.781], [-5.937, 4.536, 17.792], [-7.45, 2.661, 18.546], [-10.503, 2.602, 18.442], [-1.444, 2.59, 18.543], [-4.45, 2.659, 18.669], [-8.989, 5.548, 19.941], [-12.008, 5.443, 19.956], [-2.943, 5.419, 20.113], [-5.941, 5.457, 20.106], [-7.44, 1.689, 20.831], [-10.552, 1.691, 20.768], [-1.453, 1.645, 20.885], [-4.424, 1.642, 20.971]]}, "structure_relaxed_in_r2scan": {"lattice_angstrom": [[0.0, 5.667, 0.0], [-12.044, 0.0, 0.0], [3.114, -2.766, 38.633]], "species": ["Ge", "Ge", "Ge", "Ge", "Ge", "Ge", "Ge", "Ge", "Pt", "Pt", "Pt", "Pt", "Ge", "Ge", "Ge", "Ge", "Al", "Al", "Al", "As", "As", "As", "As", "As", "As", "Ga", "Ga", "Ga", "Al", "Al", "Al", "As", "As", "As", "Ga", "As", "Ga", "As", "Ga", "As", "Al", "Al", "Al", "As", "As", "As", "Ga", "As", "Ga", "As", "Ga", "As", "Al", "Al", "Al", "As", "As", "As", "Ga", "As", "Ga", "As", "Ga", "As", "Al", "Al", "Al", "As", "As", "As", "Ga", "As", "Ga", "As", "Ga", "As", "As", "As", "As", "Al", "Al", "Al", "Ga", "Ga", "Ga", "As", "As", "As", "As", "As", "As", "Al", "Al", "Al", "Ga", "Ge", "Ge", "Ge", "Pt", "Pt", "Pt", "Pt", "Ge", "Ge", "Ge", "Ge", "Ge", "Ge", "Ge", "Ge", "Pt", "Pt", "Pt", "Pt", "Ge", "Ge", "Ge", "Ge", "Ge", "Ge", "Ge", "Ge", "Pt", "Pt", "Pt", "Pt"], "cartesian_positions_angstrom": [[-12.081, 0.647, -17.169], [-3.082, 0.664, -16.941], [-9.005, 0.655, -16.926], [-6.029, 0.643, -16.87], [-1.549, 3.462, -15.538], [-10.542, 3.462, -15.535], [-4.523, 3.432, -15.384], [-7.542, 3.423, -15.375], [-12.07, 1.61, -14.872], [-2.859, 1.601, -14.499], [-9.22, 1.606, -14.498], [-6.015, 1.593, -14.43], [-10.701, 5.368, -14.008], [-1.372, 5.362, -14.01], [-7.626, 5.425, -13.892], [-4.429, 5.41, -13.883], [-9.861, 2.674, -12.293], [-2.184, 2.67, -12.297], [-6.022, 2.647, -12.157], [-0.002, 4.142, -12.028], [-7.956, 4.186, -11.815], [-4.087, 4.18, -11.808], [-10.04, 1.435, -10.119], [-2.001, 1.436, -10.12], [-6.022, 1.414, -10.018], [-12.043, 5.664, -10.057], [-8.028, 5.696, -9.927], [-4.014, 5.697, -9.926], [-10.054, 2.819, -8.061], [-1.989, 2.82, -8.061], [-6.022, 2.844, -8.029], [-12.043, 4.255, -8.042], [-8.046, 4.227, -7.987], [-3.998, 4.227, -7.986], [-8.029, 0.0, -6.022], [-10.037, 1.422, -6.022], [-4.015, 0.0, -6.022], [-6.022, 1.422, -6.022], [0.0, 0.0, -6.022], [-2.007, 1.422, -6.022], [-10.037, 2.833, -4.015], [-6.022, 2.833, -4.015], [-2.007, 2.833, -4.015], [-8.029, 4.245, -4.015], [-4.015, 4.245, -4.015], [0.0, 4.245, -4.015], [-8.029, 0.0, -2.007], [-10.037, 1.422, -2.007], [-4.015, 0.0, -2.007], [-6.022, 1.422, -2.007], [0.0, 0.0, -2.007], [-2.007, 1.422, -2.007], [-10.037, 2.833, 0.0], [-6.022, 2.833, 0.0], [-2.007, 2.833, 0.0], [-8.029, 4.245, 0.0], [-4.015, 4.245, 0.0], [0.0, 4.245, 0.0], [-8.029, 0.0, 2.007], [-10.037, 1.422, 2.007], [-4.015, 0.0, 2.007], [-6.022, 1.422, 2.007], [0.0, 0.0, 2.007], [-2.007, 1.422, 2.007], [-10.037, 2.833, 4.015], [-6.022, 2.833, 4.015], [-2.007, 2.833, 4.015], [-8.029, 4.245, 4.015], [-4.015, 4.245, 4.015], [0.0, 4.245, 4.015], [-8.029, 0.0, 6.022], [-10.037, 1.422, 6.022], [-4.015, 0.0, 6.022], [-6.022, 1.422, 6.022], [0.0, 0.0, 6.022], [-2.007, 1.422, 6.022], [-0.018, 4.215, 7.972], [-8.023, 4.243, 8.009], [-4.042, 4.248, 8.022], [-10.036, 2.839, 8.035], [-2.04, 2.828, 8.046], [-6.029, 2.812, 8.078], [-12.066, 5.694, 9.897], [-8.036, 5.703, 9.972], [-4.052, 5.674, 10.016], [-10.06, 1.415, 10.035], [-2.034, 1.411, 10.063], [-6.039, 1.468, 10.182], [-12.063, 4.199, 11.788], [-8.137, 4.172, 11.87], [-4.0, 4.138, 11.947], [-10.134, 2.676, 12.161], [-1.932, 2.669, 12.2], [-6.128, 2.733, 12.413], [-5.892, 5.444, 13.905], [-8.764, 5.452, 13.89], [-3.126, 5.425, 13.935], [-11.987, 5.457, 13.869], [-1.552, 1.638, 14.453], [-10.37, 1.644, 14.431], [-7.333, 1.702, 14.569], [-4.476, 1.704, 14.704], [-11.974, 3.463, 15.352], [-8.958, 3.518, 15.395], [-2.916, 3.529, 15.462], [-5.933, 3.574, 15.439], [-10.488, 0.691, 16.855], [-1.405, 0.718, 16.893], [-7.481, 0.723, 16.939], [-4.395, 0.741, 17.034], [-8.989, 4.473, 17.719], [-11.98, 4.452, 17.705], [-2.889, 4.484, 17.764], [-5.931, 4.533, 17.742], [-7.426, 2.646, 18.52], [-10.477, 2.57, 18.483], [-1.426, 2.567, 18.562], [-4.438, 2.66, 18.606], [-8.956, 5.542, 19.987], [-11.984, 5.419, 20.034], [-2.922, 5.394, 20.105], [-5.922, 5.432, 20.075], [-7.378, 1.682, 20.827], [-10.538, 1.679, 20.823], [-1.452, 1.632, 20.902], [-4.39, 1.628, 20.901]]}}, {"contact_face": "(001)", "contact_strains_percent": [-1.6, -3.2], "area_angstrom2": 68.3, "formula": "Al21As45Ga24Ge36Pt18", "electron_barrier_eV": 1.19, "hole_barrier_eV": 0.55, "interface_energy_J_per_m2": 0.66, "k_mesh": [6, 2, 1], "largest_force_eV_per_angstrom": 0.075, "relaxation_settled": true, "thickest_mixed_layer_angstrom": 0.0, "contact_atoms": 54, "contact_atoms_over_3.6_angstrom_from_the_semiconductors": 34, "structure_from_the_learned_potential": {"lattice_angstrom": [[0.0, 5.667, 0.0], [-12.044, 0.0, 0.0], [1.984, -0.008, 44.364]], "species": ["Ge", "Ge", "Pt", "Pt", "Ge", "Ge", "Pt", "Ge", "Ge", "Ge", "Pt", "Ge", "Ge", "Ge", "Pt", "Pt", "Ge", "Ge", "As", "Ga", "Ga", "As", "As", "Ga", "Al", "As", "Al", "Al", "As", "As", "As", "As", "As", "Ga", "Ga", "Ga", "Al", "Al", "Al", "As", "As", "As", "Ga", "As", "Ga", "As", "Ga", "As", "Al", "Al", "Al", "As", "As", "As", "Ga", "As", "Ga", "As", "Ga", "As", "Al", "Al", "Al", "As", "As", "As", "Ga", "As", "Ga", "As", "Ga", "As", "Al", "Al", "Al", "As", "As", "As", "Ga", "As", "Ga", "As", "Ga", "As", "As", "As", "As", "Al", "Al", "Al", "Ga", "Ga", "Ga", "As", "As", "As", "As", "As", "Al", "Al", "As", "Al", "Ga", "As", "As", "Ga", "Ga", "As", "Ge", "Ge", "Pt", "Pt", "Ge", "Ge", "Ge", "Pt", "Ge", "Ge", "Ge", "Pt", "Ge", "Ge", "Pt", "Pt", "Ge", "Ge", "Ge", "Ge", "Ge", "Ge", "Pt", "Pt", "Pt", "Pt", "Ge", "Ge", "Ge", "Ge", "Ge", "Ge", "Ge", "Ge", "Pt", "Pt"], "cartesian_positions_angstrom": [[-4.224, 2.47, -19.204], [-5.744, 4.418, -19.163], [-7.997, 3.468, -19.035], [-1.98, 3.424, -19.019], [-10.254, 2.442, -19.047], [-11.761, 4.435, -18.987], [-4.991, 0.618, -17.727], [-7.28, 1.615, -17.563], [-2.723, 5.246, -17.476], [-1.222, 1.595, -17.459], [-11.004, 0.623, -17.495], [-8.758, 5.267, -17.416], [-4.594, 2.318, -15.996], [-10.135, 2.557, -15.983], [-2.196, 3.339, -15.923], [-7.761, 3.57, -15.934], [-11.896, 4.366, -15.961], [-5.493, 4.749, -15.871], [-6.475, 1.868, -14.376], [-3.457, 5.084, -14.371], [-8.029, 5.433, -14.218], [-2.019, 1.512, -14.142], [-9.984, 1.335, -13.904], [0.003, 5.726, -13.932], [-6.05, 2.876, -12.134], [-3.993, 4.218, -12.095], [-2.037, 2.768, -12.02], [-10.001, 2.873, -11.994], [-0.033, 4.207, -12.008], [-8.015, 4.31, -12.008], [-6.004, 1.443, -10.109], [-1.998, 1.382, -10.018], [-10.046, 1.436, -10.008], [-4.015, 5.655, -10.081], [-8.024, 5.714, -10.018], [-12.035, 5.637, -10.014], [-6.014, 2.823, -8.057], [-2.018, 2.828, -8.032], [-10.031, 2.844, -8.013], [-4.021, 4.246, -8.047], [-8.016, 4.248, -8.032], [-0.003, 4.229, -8.006], [-8.029, 0.0, -6.022], [-10.037, 1.422, -6.022], [-4.015, 0.0, -6.022], [-6.022, 1.422, -6.022], [0.0, 0.0, -6.022], [-2.007, 1.422, -6.022], [-10.037, 2.833, -4.015], [-6.022, 2.833, -4.015], [-2.007, 2.833, -4.015], [-8.029, 4.245, -4.015], [-4.015, 4.245, -4.015], [0.0, 4.245, -4.015], [-8.029, 0.0, -2.007], [-10.037, 1.422, -2.007], [-4.015, 0.0, -2.007], [-6.022, 1.422, -2.007], [0.0, 0.0, -2.007], [-2.007, 1.422, -2.007], [-10.037, 2.833, 0.0], [-6.022, 2.833, 0.0], [-2.007, 2.833, 0.0], [-8.029, 4.245, 0.0], [-4.015, 4.245, 0.0], [0.0, 4.245, 0.0], [-8.029, 0.0, 2.007], [-10.037, 1.422, 2.007], [-4.015, 0.0, 2.007], [-6.022, 1.422, 2.007], [0.0, 0.0, 2.007], [-2.007, 1.422, 2.007], [-10.037, 2.833, 4.015], [-6.022, 2.833, 4.015], [-2.007, 2.833, 4.015], [-8.029, 4.245, 4.015], [-4.015, 4.245, 4.015], [0.0, 4.245, 4.015], [-8.029, 0.0, 6.022], [-10.037, 1.422, 6.022], [-4.015, 0.0, 6.022], [-6.022, 1.422, 6.022], [0.0, 0.0, 6.022], [-2.007, 1.422, 6.022], [-4.022, 4.23, 8.007], [-12.036, 4.25, 8.033], [-8.04, 4.247, 8.048], [-2.006, 2.845, 8.012], [-6.037, 2.829, 8.031], [-10.034, 2.824, 8.056], [-4.013, 5.636, 10.016], [-12.047, 5.714, 10.02], [-8.039, 5.657, 10.081], [-2.024, 1.435, 10.006], [-6.021, 1.382, 10.016], [-10.028, 1.444, 10.108], [-12.04, 4.31, 12.011], [-4.059, 4.205, 12.01], [-1.982, 2.873, 11.991], [-6.063, 2.768, 12.017], [-8.018, 4.218, 12.095], [-10.075, 2.876, 12.133], [-4.025, 5.727, 13.928], [-1.971, 1.337, 13.904], [-6.052, 1.507, 14.136], [-0.012, 5.441, 14.214], [-7.491, 5.081, 14.37], [-10.496, 1.868, 14.375], [-9.524, 4.746, 15.87], [-3.892, 4.364, 15.952], [-11.793, 3.565, 15.928], [-6.232, 3.324, 15.919], [-2.129, 2.556, 15.982], [-8.634, 2.324, 16.015], [-0.751, 5.26, 17.404], [-2.996, 0.615, 17.494], [-5.26, 1.584, 17.458], [-6.762, 5.236, 17.471], [-11.316, 1.606, 17.56], [-9.029, 0.61, 17.733], [-3.754, 4.428, 18.983], [-2.248, 2.437, 19.043], [-6.017, 3.415, 19.012], [-12.035, 3.461, 19.028], [-9.782, 4.409, 19.163], [-8.261, 2.464, 19.207], [-0.74, 5.262, 20.596], [-6.744, 5.253, 20.612], [-11.3, 1.607, 20.63], [-5.267, 1.605, 20.593], [-9.022, 0.599, 20.686], [-3.006, 0.594, 20.575], [-12.033, 3.433, 22.178], [-6.01, 3.433, 22.178], [-9.775, 4.42, 22.236], [-3.752, 4.421, 22.124], [-2.249, 2.438, 22.12], [-8.27, 2.439, 22.244], [-0.723, 5.253, 23.742], [-6.763, 5.261, 23.757], [-11.289, 1.605, 23.765], [-5.278, 1.607, 23.728], [-9.029, 0.592, 23.784], [-3.0, 0.598, 23.678]]}, "structure_relaxed_in_r2scan": {"lattice_angstrom": [[0.0, 5.667, 0.0], [-12.044, 0.0, 0.0], [1.976, 0.003, 44.159]], "species": ["Ge", "Ge", "Pt", "Pt", "Ge", "Ge", "Pt", "Ge", "Ge", "Ge", "Pt", "Ge", "Ge", "Ge", "Pt", "Pt", "Ge", "Ge", "As", "Ga", "Ga", "As", "As", "Ga", "Al", "As", "Al", "Al", "As", "As", "As", "As", "As", "Ga", "Ga", "Ga", "Al", "Al", "Al", "As", "As", "As", "Ga", "As", "Ga", "As", "Ga", "As", "Al", "Al", "Al", "As", "As", "As", "Ga", "As", "Ga", "As", "Ga", "As", "Al", "Al", "Al", "As", "As", "As", "Ga", "As", "Ga", "As", "Ga", "As", "Al", "Al", "Al", "As", "As", "As", "Ga", "As", "Ga", "As", "Ga", "As", "As", "As", "As", "Al", "Al", "Al", "Ga", "Ga", "Ga", "As", "As", "As", "As", "As", "Al", "Al", "As", "Al", "Ga", "As", "As", "Ga", "Ga", "As", "Ge", "Ge", "Pt", "Pt", "Ge", "Ge", "Ge", "Pt", "Ge", "Ge", "Ge", "Pt", "Ge", "Ge", "Pt", "Pt", "Ge", "Ge", "Ge", "Ge", "Ge", "Ge", "Pt", "Pt", "Pt", "Pt", "Ge", "Ge", "Ge", "Ge", "Ge", "Ge", "Ge", "Ge", "Pt", "Pt"], "cartesian_positions_angstrom": [[-4.212, 2.474, -19.127], [-5.722, 4.368, -19.088], [-8.002, 3.456, -18.979], [-1.949, 3.393, -18.959], [-10.269, 2.438, -18.976], [-11.735, 4.414, -18.908], [-4.992, 0.598, -17.742], [-7.271, 1.573, -17.55], [-2.728, 5.264, -17.45], [-1.221, 1.568, -17.385], [-10.995, 0.619, -17.461], [-8.748, 5.29, -17.363], [-4.64, 2.294, -15.966], [-10.132, 2.562, -15.958], [-2.216, 3.374, -15.924], [-7.73, 3.529, -15.964], [-11.895, 4.34, -15.944], [-5.488, 4.857, -15.772], [-6.52, 1.852, -14.367], [-3.43, 5.072, -14.332], [-8.049, 5.41, -14.229], [-2.062, 1.518, -14.135], [-10.0, 1.302, -13.884], [-0.044, 5.733, -13.949], [-6.049, 2.875, -12.118], [-3.996, 4.225, -12.065], [-2.041, 2.777, -12.01], [-10.004, 2.87, -12.001], [-0.037, 4.209, -12.016], [-8.017, 4.307, -12.013], [-6.01, 1.438, -10.102], [-1.998, 1.379, -10.016], [-10.049, 1.431, -10.011], [-4.015, 5.662, -10.063], [-8.028, 5.714, -10.02], [-12.037, 5.637, -10.018], [-6.018, 2.829, -8.054], [-2.014, 2.83, -8.032], [-10.034, 2.843, -8.015], [-4.02, 4.25, -8.043], [-8.022, 4.255, -8.036], [-0.001, 4.237, -8.01], [-8.029, 0.0, -6.022], [-10.037, 1.422, -6.022], [-4.015, 0.0, -6.022], [-6.022, 1.422, -6.022], [0.0, 0.0, -6.022], [-2.007, 1.422, -6.022], [-10.037, 2.833, -4.015], [-6.022, 2.833, -4.015], [-2.007, 2.833, -4.015], [-8.029, 4.245, -4.015], [-4.015, 4.245, -4.015], [0.0, 4.245, -4.015], [-8.029, 0.0, -2.007], [-10.037, 1.422, -2.007], [-4.015, 0.0, -2.007], [-6.022, 1.422, -2.007], [0.0, 0.0, -2.007], [-2.007, 1.422, -2.007], [-10.037, 2.833, 0.0], [-6.022, 2.833, 0.0], [-2.007, 2.833, 0.0], [-8.029, 4.245, 0.0], [-4.015, 4.245, 0.0], [0.0, 4.245, 0.0], [-8.029, 0.0, 2.007], [-10.037, 1.422, 2.007], [-4.015, 0.0, 2.007], [-6.022, 1.422, 2.007], [0.0, 0.0, 2.007], [-2.007, 1.422, 2.007], [-10.037, 2.833, 4.015], [-6.022, 2.833, 4.015], [-2.007, 2.833, 4.015], [-8.029, 4.245, 4.015], [-4.015, 4.245, 4.015], [0.0, 4.245, 4.015], [-8.029, 0.0, 6.022], [-10.037, 1.422, 6.022], [-4.015, 0.0, 6.022], [-6.022, 1.422, 6.022], [0.0, 0.0, 6.022], [-2.007, 1.422, 6.022], [-4.02, 4.238, 8.014], [-12.041, 4.256, 8.04], [-8.04, 4.251, 8.047], [-2.009, 2.842, 8.019], [-6.033, 2.83, 8.035], [-10.037, 2.828, 8.058], [-4.017, 5.638, 10.025], [-12.051, 5.715, 10.027], [-8.038, 5.664, 10.07], [-2.028, 1.434, 10.02], [-6.021, 1.382, 10.024], [-10.033, 1.441, 10.11], [-12.045, 4.311, 12.024], [-4.065, 4.213, 12.027], [-1.988, 2.873, 12.012], [-6.069, 2.78, 12.021], [-8.024, 4.228, 12.076], [-10.077, 2.878, 12.13], [-4.076, 5.737, 13.962], [-1.988, 1.306, 13.898], [-6.094, 1.522, 14.149], [-0.034, 5.416, 14.243], [-7.468, 5.081, 14.344], [-10.551, 1.856, 14.381], [-9.516, 4.848, 15.799], [-3.892, 4.342, 15.959], [-11.769, 3.533, 15.976], [-6.256, 3.376, 15.939], [-2.125, 2.567, 15.973], [-8.68, 2.299, 15.99], [-0.743, 5.291, 17.38], [-2.991, 0.622, 17.478], [-5.262, 1.573, 17.407], [-6.766, 5.264, 17.47], [-11.312, 1.578, 17.568], [-9.032, 0.601, 17.765], [-3.732, 4.42, 18.93], [-2.269, 2.438, 18.998], [-5.99, 3.395, 18.985], [-12.046, 3.459, 18.998], [-9.765, 4.373, 19.113], [-8.256, 2.476, 19.153], [-0.719, 5.277, 20.552], [-6.721, 5.268, 20.546], [-11.311, 1.585, 20.583], [-5.278, 1.585, 20.547], [-9.016, 0.594, 20.646], [-2.998, 0.592, 20.586], [-12.025, 3.424, 22.095], [-6.002, 3.425, 22.104], [-9.76, 4.381, 22.143], [-3.737, 4.381, 22.045], [-2.247, 2.473, 22.039], [-8.27, 2.473, 22.149], [-0.702, 5.27, 23.644], [-6.745, 5.283, 23.636], [-11.3, 1.582, 23.643], [-5.287, 1.58, 23.605], [-9.022, 0.593, 23.6], [-2.994, 0.593, 23.541]]}}], "notes_on_the_results": {"notes": ["the search could add or remove atoms at the chemical potentials given, as if from a reservoir, and the interface energy includes what that gained; had the two crystals been their only source, with pure elements left over or the alloy's proportions shifted, the same cells would give 0.75 J/m², or less if those elements reacted in turn"]}, "run_times": ["structure search with the learned potential PET-MAD, 5 runs (91 to 148 atoms): 506 to 720 s each on 16 vCPUs (AMD EPYC).", "r²SCAN relaxation in our DFT code, 2 runs (126 to 144 atoms): 175 to 787 s each on 16 vCPUs (AMD EPYC, Intel Xeon).", "r²SCAN single point in our DFT code (126 atoms): 993 s on 16 vCPUs (Intel Xeon).", "r²SCAN single point in our DFT code (144 atoms): 160 s on 16 vCPUs (AMD EPYC)."]}